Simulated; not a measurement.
{"series": "Knocking atoms off bare β-Si₃N₄(10-10), then modified (2 N replaced by 3 O: 1 in the cell, or 0.8 per nm²), along the normal", "what_changes": "the kicked atoms", "about": "These values are gathered from the members' own records, and the series may have further members that aren't given here. A pair of members is compared in the methods that have both. The methods disagree on it if two put it in opposite orders, each by more than any stated margin, and it's otherwise too close to tell if one is within that margin. Signs are counted likewise. A percentage is null where the mean size is within the margin. Agreement between methods doesn't show that they're right.", "quantities": [{"quantity": "the least kick that takes it off, in eV", "methods_and_checks": ["Molecular dynamics in r²SCAN in VASP, on few k-points, with each threshold found to within 3%. Where surfaces are compared, each has one site, chosen for its few bonds to the host, and beside a foreign atom if any is. It needn't be the easiest site. A group's atoms all get the same velocity, and the threshold for a recoil of just one of them could be quite different. A sample was searched again in other functionals. Three thresholds in r²SCAN were checked against electron-beam damage. A threshold's largest part is the energy to free an atom, which was checked by 24 elements' cohesive energies, without zero-point or spin–orbit terms. In r²SCAN those are a mean of 0.36 eV (6%) off, and the differences between elements 0.51 eV (25%), of which 94% have the right sign. The three thresholds meet the marks that were set beforehand, and those differences miss theirs, of 20%. Neither check has a surface of this sort, so it's unchecked."], "members": [{"member": "O from atom 96, with 2 bonds to Si", "r²SCAN": 9.2, "PBEsol": 10.1, "RPBE": 8.96}, {"member": "Si from atom 67, with 4 bonds to N and O", "r²SCAN": 21.7}, {"member": "SiO from atom 85, with 4 bonds to N and Si", "r²SCAN": 14.2}]}, {"quantity": "the frozen removal energy, in eV", "methods_and_checks": ["In VASP, on few k-points. The energy to take the kicked atoms far away with every atom frozen, theirs and the slab's, as single points on the r²SCAN structure. The slab and the free atoms are each neutral, and each the lowest that a few starting spins led to. The other methods start from r²SCAN's electronic states, and only rVV10 has long-range dispersion. Nothing relaxes, so it's more than a desorption energy. It can't be measured."], "members": [{"member": "O from atom 96, with 2 bonds to Si", "r²SCAN": 8.38, "r²SCAN+rVV10": 8.44, "PBEsol": 8.77, "RPBE": 7.92, "HSE06": 8.27}, {"member": "Si from atom 67, with 4 bonds to N and O", "r²SCAN": 16.85, "r²SCAN+rVV10": 17.03, "PBEsol": 17.04, "RPBE": 15.32, "HSE06": 17.43}, {"member": "SiO from atom 85, with 4 bonds to N and Si", "r²SCAN": 12.02, "r²SCAN+rVV10": 12.23, "PBEsol": 11.67, "RPBE": 10.15, "HSE06": 12.61}], "agreement": {"margin": 0.1, "all methods": {"on_each_member's_sign": {"agree": 3, "disagree": 0}, "on_each_pair's_order": {"agree": 3, "disagree": 0}}, "r²SCAN+rVV10 against r²SCAN": {"on_each_member's_sign": {"agree": 3, "disagree": 0}, "on_each_pair's_order": {"agree": 3, "disagree": 0}, "mean_difference": 0.15, "mean_absolute_difference_as_percent_of_the_mean_size": 1.2, "mean_absolute_difference_in_changes_between_members_as_percent_of_their_mean_size": 1.8}, "PBEsol against r²SCAN": {"on_each_member's_sign": {"agree": 3, "disagree": 0}, "on_each_pair's_order": {"agree": 3, "disagree": 0}, "mean_difference": 0.0767, "mean_absolute_difference_as_percent_of_the_mean_size": 2.5, "mean_absolute_difference_in_changes_between_members_as_percent_of_their_mean_size": 8.7}, "RPBE against r²SCAN": {"on_each_member's_sign": {"agree": 3, "disagree": 0}, "on_each_pair's_order": {"agree": 3, "disagree": 0}, "mean_difference": -1.29, "mean_absolute_difference_as_percent_of_the_mean_size": 10.4, "mean_absolute_difference_in_changes_between_members_as_percent_of_their_mean_size": 16.6}, "HSE06 against r²SCAN": {"on_each_member's_sign": {"agree": 3, "disagree": 0}, "on_each_pair's_order": {"agree": 3, "disagree": 0}, "mean_difference": 0.353, "mean_absolute_difference_as_percent_of_the_mean_size": 3.4, "mean_absolute_difference_in_changes_between_members_as_percent_of_their_mean_size": 8.3}}}]}